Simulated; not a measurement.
{"formula": "CdBeTe2", "space_group": "Pmc2_1", "property": "refractive index and optical absorption", "method": {"name": "r²SCAN+rVV10 by independent particles, moved to HSE06's gap, without excitons, local fields, phonons or spin–orbit coupling", "program": "dft", "known_error": "In our tests on 54 crystals with direct gaps over 1.2 eV, it missed the refractive index measured below the gap by 3% on average, while Abbe numbers were about a quarter too high, and absorption near the edge was often only half the measured."}, "notes": ["If p, d or f levels of Te form a band edge, spin–orbit coupling mixes them, which can shrink the spread between polarisations.", "The onsets share the error of HSE06's gap. In our tests on 150 semiconductors to which it gave 1 to 4 eV, HSE06 missed the measured gap by 0.3 eV on average, and was up to about 1 eV too narrow in ionic ones.", "The remaining notes are on the crystal's structure and ground state.", "The gap in r²SCAN+rVV10 is typically 20 to 30% too narrow, by our tests.", "With spin–orbit coupling a gap in r²SCAN+rVV10 is usually too narrow, so it needn't be nearer the real one than the gap without."], "caution": "Some of these results are doubtful; see the notes after them.", "values": {"refractive_index_at_long_wavelengths": 2.66, "electronic_permittivity": 7.1, "refractive_index_at_589_nm": 2.9, "refractive_index_at_589_nm_by_polarisation": {"along a": 2.84, "along b": 2.92, "along c": 2.92}, "birefringence_at_long_wavelengths": 0.072, "birefringence_at_589_nm": 0.081, "abbe_number": null, "onset_of_direct_absorption_at_1_per_μm_eV": 2.75, "onset_above_band_gap_eV": 0.44, "onset_of_direct_absorption_at_10_per_μm_eV": 3.49, "direct_absorption_at_589_nm_per_μm": 0, "efficiency_of_an_ideal_solar_cell_0.5_μm_thick_by_direct_absorption_percent": 8.5}, "structure": {"cell": {"a": 4.213, "b": 7.512, "c": 7.067}, "sites": [["Cd", "2a", 0, 0.1721, 0], ["Be", "2b", 0.5, 0.343, 0.4931], ["Te", "2a", 0, 0.1895, 0.3964], ["Te", "2b", 0.5, 0.3661, 0.8405]], "relaxed_in": "r²SCAN+rVV10", "starting_structure": "a calculated one from the Alexandria database"}, "ground_state": {"method": "r²SCAN+rVV10", "program": "dft", "energy_above_hull_meV_per_atom": 40, "magnetic_order": "none"}, "notes_on_the_results": {"notes": ["Every transition is moved up by 0.38 eV, which makes the least direct gap 2.46 eV, as in HSE06. The band gap in HSE06 is 2.31 eV, and without phonons nothing is absorbed between the two.", "The transition across r²SCAN+rVV10's least direct gap, at Γ, is allowed: its Kane energy 2|p|²/m is 3.14 eV, as a mean over polarisations (9.4 along a, 0.00 along b and 0.00 along c). That is summed over the 2 transitions within about 0.03 eV of the lowest.", "Some polarisation reaches 1 per μm at 2.51 eV, and at 2.89 eV all of them do, a spread of 0.38 eV. By axis, it is first reached at 2.51 eV along a, 2.81 eV along b and 2.89 eV along c.", "Up to 9 eV, the mean ε₂, smoothed, has peaks of 13 at 4.4 eV and 14 at 5.5 eV.", "The mean index rises by 0.2282 from 656 to 486 nm, for an Abbe number of 8.3, which doesn't count, since the crystal absorbs at or near those wavelengths.", "Sunlight (AM1.5G) offers 8.8 mA/cm² above the band gap of 2.31 eV, of which a film 500 nm thick on a mirror, with no reflection at its front, absorbs 4.6 by direct transitions. With only the radiative loss of a perfect absorber with that gap, a film's efficiency would be 8.5%.", "Spin–orbit coupling, which is left out, narrows the least direct gap by 0.23 eV, and may move the onsets by as much.", "The remaining notes are on the crystal's structure and ground state.", "Another structure of this formula, one built by analogy in space group I-42d, lies 22 meV per atom below the crystal."]}, "run_times": {"this_property": ["HSE06 single point with band energies (8 atoms, 54 k-points, bands at 5 k-points): 26 s on 16 vCPUs (AMD EPYC).", "r²SCAN+rVV10 single point with independent-particle optics, 2 runs (8 atoms, 72 k-points): 26 s (1 k-point for the optics, 16 empty bands) and 3.6 min (41 empty bands) on 4 vCPUs (AMD EPYC).", "Together these used 23 vCPU-minutes."]}}